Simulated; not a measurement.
{"formula": "AgIn5Se4S4", "space_group": "P-42m", "property": "orbital make-up of the electronic states", "method": {"name": "r²SCAN+rVV10, with Löwdin's projections of the states", "program": "our DFT code", "known_error": "In our tests on 61 crystals, our DFT code and VASP agreed within 0.05 eV on a centre and 1 point on a share nine times in ten, but another choice of orbitals often changes a share by 10 to 60% of itself, and typically moves a centre by 0.1 eV, or by 0.3 for an early metal's d and 0.7 for a metal's p."}, "notes": ["Our DFT code projects the states on free atoms' orbitals, made orthogonal by Löwdin's method, and our own script averages over energy, so counts and shares are approximate.", "A shell's centre is the mean energy of the middle 80% of its filled states, over all its element's atoms, and its marks are the means around their 10% and 90% points. Its count includes its share of the bonds, so a formally empty shell has one too.", "The shares of the highest filled and the lowest empty state are means over any states that are degenerate with them. Those within 0.3 eV can differ, since a flatter band nearby can outweigh that state.", "The rest of the states lies in shells that aren't named, such as most elements' outer s, or in no orbital, as between the atoms. Most metals' empty p shells aren't projected on, so their neighbours' counts and shares take in part of that weight.", "These states are calculated without spin–orbit coupling, which would split In 5p and Se 4p.", "The remaining notes are on the crystal's structure and ground state.", "r²SCAN+rVV10 puts Cu's and Ag's filled d levels too high, so such a compound's gap is typically 0.6 to 1.1 eV too narrow, and can close."], "structure": {"cell": {"a": 5.71, "c": 11.484}, "sites": [["Ag", "1a", 0, 0, 0], ["In", "1b", 0.5, 0.5, 0.5], ["In", "4m", 0, 0.5, 0.2566], ["Se", "4n", 0.2755, 0.2755, 0.1227], ["S", "4n", 0.2338, 0.2338, 0.6081]], "relaxed_in": "r²SCAN+rVV10", "starting_structure": "a calculated one, made by putting other elements into a structure from the Materials Project or the Crystallography Open Database and relaxing it with the learned potential PET-OMat"}, "values": {"filled_shells": {"Ag 4d": {"electrons_per_atom": 9.8, "centre_eV": -3.04, "lower_mark_eV": -4.0, "upper_mark_eV": -1.1}, "In 5s": {"electrons_per_atom": 1.0, "centre_eV": -6.68, "lower_mark_eV": -13.3, "upper_mark_eV": -4.1}, "In 5p": {"electrons_per_atom": 1.5, "centre_eV": null, "lower_mark_eV": null, "upper_mark_eV": -2.0}, "Se 4p": {"electrons_per_atom": 4.6, "centre_eV": -2.48, "lower_mark_eV": -5.0, "upper_mark_eV": -0.6}, "S 3p": {"electrons_per_atom": 4.6, "centre_eV": -3.42, "lower_mark_eV": -6.1, "upper_mark_eV": -1.8}}, "shares_within_0.3_eV_of_the_valence_band_top_percent": {"Se 4p": 75, "Ag 4d": 15, "S 3p": 4, "In 5p": 3, "In 5s": 1, "the rest": 3}, "shares_within_0.3_eV_of_the_conduction_band_bottom_percent": {"In 5s": 40, "Se 4p": 23, "S 3p": 11, "In 5p": 3, "Ag 4d": 1, "the rest": 22}, "shares_of_the_highest_filled_state_percent": {"Se 4p": 80, "Ag 4d": 14, "In 5s": 1, "S 3p": 1, "In 5p": 1, "the rest": 2}, "shares_of_the_lowest_empty_state_percent": {"In 5s": 43, "Se 4p": 21, "S 3p": 9, "In 5p": 1, "Ag 4d": 1, "the rest": 25}}, "ground_state": {"method": "r²SCAN+rVV10", "program": "our DFT code", "energy_above_hull_meV_per_atom": 37, "magnetic_order": "none"}, "notes_on_the_results": {"notes": ["Part of In 5p lies far down, among the s bands, which pull its lower mark down to −13.2 eV, and can pull its centre too, which comes out at −5.91 eV, so neither is given as a value.", "Energies are from the valence-band top, and states are counted down to −12 eV, or −17 for In 5s, In 5p, Se 4p and S 3p. A shell may have gaps between its marks, so its centre is a mean and needn't be a level. Weight in a distant band can pull a mark far out, and the centre too."]}, "run_times": {"this_property": ["Our DFT code, r²SCAN+rVV10 single point with density of states (14 atoms, 75 k-points, 500-point k-mesh for the density of states): 34 s on 16 vCPUs (AMD EPYC)."]}}